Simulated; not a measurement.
{"material": "amorphous SiO₂/largely crystalline HfO₂ with an oxide layer of 75% Ho and 25% Gd", "family": "dipole layers between amorphous silica and largely crystalline hafnia", "design": {"dopant": "Ho", "codopant": "Gd", "share": 25}, "added_cations_1e14_per_cm2": {"Gd": 1.81, "Ho": 5.44}, "method": "Learned potentials made this structure. NEP89 quenched the two films, and PET-MAD relaxed them, and then, with every mass set to 25 u, melted the middle of the stack at 5000 K, held it at 3200 K for 4.5 ps, cooled it to 1400 K in 9 ps and then to 100 K, and relaxed it. r²SCAN in VASP at 420 eV (PAW, Γ point, dipole correction) then relaxed it for up to 12 steps, towards 0.12 eV/Å. Atoms tagged 0 stayed where the potentials put them, and those tagged 2 moved as one body. A threshold shift is the vacuum step of a blank, which is the same stack with a layer of HfO₂, less this stack's. The learned potential is poor for open 4f shells, so it melted Y in place of Gd, and only the DFT relaxation tells the two apart. There Gd is trivalent, with its 4f electrons held in the core, so their levels are left out of the gap. The learned potential is poor for open 4f shells, so it melted Y in place of Ho, and only the DFT relaxation tells the two apart. There Ho is trivalent, with its 4f electrons held in the core, so their levels are left out of the gap. Our DFT code has no PAW file of Eu, Gd or Yb with 4f in the core, so VASP calculated these cells. The undoped ones are our DFT code's.", "check_against_measurements": "This method missed its check: for six elements, differences between mean shifts were 0.32 V off, where 0.25 was allowed and predicting no change gives 0.44. That supports a large change's direction, and not its size. The other quantities are unchecked. Measured with Gd alone, in other stacks: about −0.35 V from a cap of unknown dose, though +0.11 V without the gate's silicon overlayer (Caraveo-Frescas et al., Applied Physics Letters, 2012). No measured shift was compared for Ho.", "limits": "There is no silicon channel, gate metal or fixed charge, and the layer was put at the interface by hand. The potentials have no explicit long-range electrostatics. PET-MAD's energies favour large dipoles more than r²SCAN's do, so it probably exaggerates differences between layers. The slab's free faces can set its gap. The melt's height is fixed by an assumed volume for each oxide, which the added thickness mostly repeats.", "note": "This is one small glass. Its step scatters from glass to glass by 0.6 to 1.2 V, depending on the layer, so only the mean of many is a prediction. A state's shares are of its weight inside VASP's PAW spheres, and another division would give other shares.", "caution": "Some of these results are doubtful; see the notes after them.", "zero_of_the_shifts": "The blank only adds HfO₂ to HfO₂, which should shift nothing, yet its vacuum step lies 0.26 ± 0.05 V from that of the stack with no layer, for an unknown cause. So the zero of these shifts is unsure by about that much, and those from the blank were mostly more negative than the measured ones. This layer's mean shift is negative from the blank and positive from the stack with no layer, so the calculation doesn't show which way it moves a threshold.", "threshold_shift_of_all_cells_V": {"mean": -0.245, "standard_error": 0.076, "cells": 127, "mean_from_the_stack_with_no_layer": 0.015}, "r2SCAN": {"vacuum_step_hafnia_less_silica_eV": -1.707, "slab_gap_eV": 4.468, "highest_filled_state_shares": {"O": 0.9, "Si": 0.01, "Hf": 0.05, "Ho": 0.04, "Gd": 0.01}, "lowest_empty_state_shares": {"O": 0.15, "Si": 0.0, "Hf": 0.84, "Ho": 0.0, "Gd": 0.01}, "threshold_shift_V": -0.217, "largest_force_left_eV_per_angstrom": 0.119, "dopants": {"Gd": {"effective_coordination_number": 5.03, "oxygen_bond_angstrom": 2.268, "share_of_its_oxygens_on_Si": 0.2, "share_of_its_oxygens_on_Hf": 0.6}, "Ho": {"effective_coordination_number": 4.97, "oxygen_bond_angstrom": 2.218, "share_of_its_oxygens_on_Si": 0.36, "share_of_its_oxygens_on_Hf": 0.59}}, "Si_O_Si_bridges": 43, "oxygens_on_one_Si": 10, "O_O_bonds": 0}, "structure_from_the_learned_potentials": {"cell_angstrom": [10.5, 10.5, 29.0], "elements": "O O O O O Si O Si O O O O Si O Si O Si O Si O O O O Si O Si Si Si O Si O O O Si O Si Si O Si Si O O Si O O Si O Si O O O O O O O Si Si O O O O Si O O O O O O Si O O Si O O O O Hf O Hf Hf Hf Hf O O O O O O O Hf O O O O O O Hf O Hf Hf O O O O O O Hf O O O O Hf O Hf O O O Hf O Hf O O O O Hf O O O O O Hf Hf Hf O O Hf Hf O O Hf O Hf Hf Hf O Ho Ho O O O O O Ho O O Gd Ho Ho O O Gd O Ho O", "tags": "11101000101010011001111111101001000111111101001000110011101000000100001011211122222121222121112122121111212211212121222222112212221211111211211211111111111111111111", "positions_angstrom": [[2.745, 1.545, 11.134], [2.44, 7.757, 9.855], [7.42, 6.755, 9.448], [7.817, 4.798, 7.931], [8.605, 3.002, 10.659], [1.522, 1.25, 6.18], [5.402, 3.393, 7.674], [4.64, 0.647, 6.311], [4.856, 10.08, 15.68], [2.52, 8.545, 5.36], [4.26, 4.55, 9.74], [1.077, 5.396, 6.661], [3.434, 0.169, 10.694], [9.558, 6.74, 7.892], [8.636, 4.002, 6.775], [9.566, 0.954, 9.288], [2.285, 8.104, 11.434], [3.071, 0.876, 6.066], [10.462, 2.067, 8.533], [3.187, 6.993, 12.276], [0.836, 8.028, 12.07], [7.911, 8.273, 11.469], [7.311, 8.409, 15.226], [9.986, 3.835, 10.705], [6.942, 2.34, 14.312], [0.518, 3.301, 13.701], [4.846, 6.982, 12.247], [1.106, 8.886, 6.077], [0.067, 3.938, 12.231], [4.436, 5.568, 5.679], [0.708, 10.421, 5.617], [0.529, 3.045, 9.738], [4.964, 9.688, 5.678], [10.241, 6.297, 6.473], [1.336, 2.779, 5.574], [5.926, 0.246, 9.161], [4.779, 4.197, 11.25], [7.064, 1.37, 9.268], [6.24, 7.23, 14.988], [8.345, 1.452, 10.244], [3.034, 9.521, 11.752], [9.584, 5.27, 10.062], [2.011, 4.146, 6.207], [8.109, 0.704, 11.645], [1.316, 8.785, 7.704], [4.153, 4.334, 8.159], [4.314, 1.547, 13.263], [5.995, 3.208, 6.15], [0.04, 7.7, 5.695], [4.352, 5.691, 7.3], [1.872, 2.325, 13.544], [5.385, 7.823, 10.977], [7.597, 3.036, 6.044], [9.241, 5.176, 5.805], [2.89, 10.236, 9.246], [3.113, 2.339, 12.493], [6.874, 8.034, 10.282], [9.753, 3.099, 7.516], [6.595, 9.266, 9.209], [5.626, 4.54, 5.285], [3.855, 8.33, 7.599], [4.02, 8.399, 5.969], [4.667, 7.1, 5.233], [5.421, 1.825, 5.546], [1.115, 1.322, 7.725], [5.048, 0.359, 10.565], [2.792, 3.655, 7.56], [5.012, 0.698, 7.895], [2.661, 8.774, 8.621], [3.067, 4.83, 5.165], [3.408, 3.865, 12.095], [8.626, 5.834, 8.86], [1.806, 3.276, 19.778], [5.79, 2.003, 16.639], [2.058, 2.043, 23.834], [4.175, 3.824, 15.368], [0.394, 9.727, 19.602], [6.781, 5.067, 17.811], [7.308, 8.441, 23.407], [2.056, 5.855, 22.312], [0.307, 8.442, 23.41], [0.308, 3.191, 23.409], [7.308, 6.968, 22.019], [0.818, 5.399, 17.914], [0.307, 9.693, 21.825], [3.243, 8.476, 17.858], [0.308, 1.72, 22.019], [5.558, 7.296, 23.833], [0.308, 4.443, 21.826], [6.403, 1.492, 12.671], [9.055, 9.735, 23.78], [5.795, 2.987, 11.389], [3.663, 5.818, 18.126], [2.197, 10.203, 15.482], [9.056, 2.043, 23.833], [9.014, 10.212, 20.066], [3.808, 8.441, 23.41], [7.306, 1.718, 22.019], [3.454, 8.711, 15.91], [5.557, 5.855, 22.311], [6.975, 0.157, 18.072], [0.571, 0.611, 18.126], [3.94, 3.031, 18.427], [6.196, 2.932, 19.801], [2.057, 7.294, 23.835], [1.954, 2.432, 16.624], [5.556, 0.606, 22.308], [9.057, 7.294, 23.834], [5.511, 0.236, 20.206], [2.346, 6.973, 15.556], [3.805, 4.441, 21.828], [5.721, 6.764, 18.242], [7.307, 9.692, 21.823], [3.726, 4.506, 19.721], [3.805, 9.691, 21.826], [2.068, 5.762, 20.186], [2.055, 9.736, 23.783], [2.056, 0.606, 22.31], [0.308, 6.969, 22.02], [9.057, 0.606, 22.308], [5.557, 2.045, 23.834], [5.556, 4.487, 23.785], [9.14, 3.366, 19.094], [9.068, 5.694, 20.216], [7.307, 3.19, 23.41], [3.807, 1.719, 22.02], [5.522, 5.586, 20.085], [3.807, 6.967, 22.023], [7.305, 4.442, 21.826], [2.054, 4.486, 23.786], [7.492, 4.384, 19.615], [9.057, 5.855, 22.31], [7.167, 9.439, 19.598], [7.489, 7.866, 18.285], [5.214, 7.275, 16.297], [2.198, 1.778, 18.557], [3.74, 9.512, 19.697], [9.057, 4.484, 23.782], [2.081, 0.431, 20.198], [5.546, 1.585, 18.565], [5.558, 9.736, 23.782], [0.15, 4.502, 19.627], [1.891, 7.056, 18.546], [3.807, 3.19, 23.41], [5.386, 5.488, 12.02], [6.282, 3.964, 15.648], [3.788, 1.532, 15.484], [2.022, 8.402, 20.052], [3.785, 0.505, 18.247], [9.85, 7.71, 14.539], [0.212, 8.238, 18.194], [6.768, 10.274, 13.569], [8.573, 9.159, 13.19], [9.127, 10.164, 15.827], [5.245, 7.559, 13.715], [2.48, 4.704, 16.25], [6.956, 0.276, 15.701], [9.112, 8.11, 16.524], [1.017, 4.614, 14.527], [6.972, 5.833, 14.862], [0.387, 0.891, 15.884], [5.338, 8.262, 19.606], [1.02, 6.714, 13.81], [10.025, 2.353, 14.494]]}, "structure_after_r2SCAN": {"cell_angstrom": [10.5, 10.5, 29.0], "elements": "O O O O O Si O Si O O O O Si O Si O Si O Si O O O O Si O Si Si Si O Si O O O Si O Si Si O Si Si O O Si O O Si O Si O O O O O O O Si Si O O O O Si O O O O O O Si O O Si O O O O Hf O Hf Hf Hf Hf O O O O O O O Hf O O O O O O Hf O Hf Hf O O O O O O Hf O O O O Hf O Hf O O O Hf O Hf O O O O Hf O O O O O Hf Hf Hf O O Hf Hf O O Hf O Hf Hf Hf O Ho Ho O O O O O Ho O O Gd Ho Ho O O Gd O Ho O", "tags": "11101000101010011001111111101001000111111101001000110011101000000100001011211122222121222121112122121111212211212121222222112212221211111211211211111111111111111111", "positions_angstrom": [[2.617, 1.492, 11.154], [2.389, 7.75, 9.834], [7.423, 6.76, 9.454], [7.817, 4.798, 7.931], [8.593, 3.011, 10.662], [1.522, 1.25, 6.18], [5.402, 3.393, 7.674], [4.64, 0.647, 6.311], [4.552, 10.075, 15.583], [2.52, 8.545, 5.36], [4.244, 4.567, 9.733], [1.077, 5.396, 6.661], [3.373, 0.145, 10.719], [9.558, 6.74, 7.892], [8.636, 4.002, 6.775], [9.546, 0.976, 9.315], [2.22, 8.051, 11.42], [3.071, 0.876, 6.066], [10.462, 2.067, 8.533], [3.114, 6.909, 12.193], [0.769, 7.989, 12.053], [7.793, 8.306, 11.495], [7.008, 8.426, 15.265], [9.972, 3.849, 10.674], [6.761, 2.312, 14.317], [0.377, 3.338, 13.657], [4.756, 6.939, 12.192], [1.106, 8.886, 6.077], [0.036, 4.003, 12.19], [4.436, 5.568, 5.679], [0.708, 10.421, 5.617], [0.527, 3.053, 9.729], [4.964, 9.688, 5.678], [10.241, 6.297, 6.473], [1.336, 2.779, 5.574], [5.883, 0.251, 9.187], [4.717, 4.185, 11.24], [7.031, 1.361, 9.313], [5.964, 7.229, 14.995], [8.317, 1.458, 10.278], [2.974, 9.471, 11.752], [9.581, 5.282, 10.05], [2.011, 4.146, 6.207], [8.035, 0.735, 11.693], [1.316, 8.785, 7.704], [4.153, 4.334, 8.159], [4.179, 1.571, 13.26], [5.995, 3.208, 6.15], [0.04, 7.7, 5.695], [4.352, 5.691, 7.3], [1.755, 2.388, 13.542], [5.313, 7.753, 10.912], [7.597, 3.036, 6.044], [9.241, 5.176, 5.805], [2.891, 10.231, 9.247], [2.986, 2.351, 12.472], [6.814, 8.018, 10.269], [9.753, 3.099, 7.516], [6.534, 9.265, 9.222], [5.626, 4.54, 5.285], [3.855, 8.33, 7.599], [4.02, 8.399, 5.969], [4.667, 7.1, 5.233], [5.421, 1.825, 5.546], [1.115, 1.322, 7.725], [4.99, 0.376, 10.597], [2.792, 3.655, 7.56], [5.012, 0.698, 7.895], [2.661, 8.774, 8.621], [3.067, 4.83, 5.165], [3.318, 3.852, 12.034], [8.626, 5.834, 8.86], [1.456, 3.367, 19.635], [5.454, 1.967, 16.575], [1.691, 2.031, 23.758], [3.972, 3.826, 15.328], [0.044, 9.792, 19.535], [6.412, 5.057, 17.753], [6.941, 8.429, 23.331], [1.689, 5.842, 22.236], [-0.06, 8.43, 23.334], [-0.059, 3.178, 23.334], [6.941, 6.956, 21.943], [0.45, 5.52, 17.839], [-0.06, 9.68, 21.749], [2.884, 8.509, 17.789], [-0.059, 1.707, 21.944], [5.192, 7.284, 23.758], [-0.059, 4.43, 21.751], [6.268, 1.485, 12.653], [8.688, 9.723, 23.705], [5.72, 2.963, 11.372], [3.3, 5.866, 18.088], [1.903, 10.244, 15.426], [8.69, 2.031, 23.757], [8.65, 10.207, 19.979], [3.441, 8.429, 23.335], [6.94, 1.706, 21.943], [3.138, 8.749, 15.853], [5.19, 5.842, 22.236], [6.611, 0.063, 17.991], [0.257, 0.689, 18.088], [3.706, 3.016, 18.56], [6.183, 2.76, 19.652], [1.69, 7.282, 23.76], [1.739, 2.47, 16.595], [5.19, 0.593, 22.233], [8.69, 7.282, 23.759], [5.153, 0.217, 20.137], [2.078, 7.043, 15.406], [3.438, 4.428, 21.752], [5.383, 6.752, 18.187], [6.94, 9.68, 21.748], [3.318, 4.574, 19.679], [3.438, 9.679, 21.75], [1.678, 5.826, 20.129], [1.688, 9.724, 23.708], [1.69, 0.594, 22.234], [-0.059, 6.957, 21.944], [8.69, 0.594, 22.232], [5.19, 2.033, 23.758], [5.19, 4.474, 23.71], [8.846, 3.471, 18.907], [8.716, 5.71, 20.161], [6.94, 3.178, 23.334], [3.441, 1.706, 21.945], [5.174, 5.533, 20.014], [3.44, 6.955, 21.947], [6.938, 4.429, 21.75], [1.687, 4.473, 23.711], [7.174, 4.392, 19.525], [8.691, 5.843, 22.235], [6.809, 9.4, 19.545], [7.153, 7.82, 18.272], [4.875, 7.285, 16.256], [1.911, 1.812, 18.511], [3.394, 9.534, 19.623], [8.69, 4.472, 23.707], [1.749, 0.472, 20.136], [5.255, 1.547, 18.498], [5.191, 9.724, 23.707], [-0.197, 4.583, 19.525], [1.528, 7.132, 18.495], [3.44, 3.178, 23.335], [5.338, 5.448, 12.037], [6.061, 3.919, 15.621], [3.508, 1.534, 15.42], [1.662, 8.462, 19.988], [3.45, 0.51, 18.167], [9.544, 7.71, 14.519], [-0.128, 8.334, 18.124], [6.519, 10.255, 13.533], [8.332, 9.206, 13.232], [8.824, 10.152, 15.738], [5.105, 7.56, 13.647], [2.267, 4.756, 16.198], [6.635, 0.248, 15.666], [8.798, 8.123, 16.489], [0.787, 4.65, 14.523], [6.705, 5.831, 14.936], [0.085, 0.921, 15.834], [4.962, 8.25, 19.526], [0.688, 6.724, 13.774], [9.834, 2.389, 14.373]]}, "notes_on_the_results": {"known_limit": "Where our DFT code holds a lanthanide's 4f shell in the core, it uses pslibrary's PAW files with an added f projector. That projector was set by agreement with VASP, so a repeat in VASP isn't wholly independent. "}, "run_times": ["melt and quench of 2 cells with the learned potential PET-MAD, 64 runs (164 atoms): 2,476 to 5,236 s each on 4 vCPUs (AMD EPYC, Intel Xeon).", "r²SCAN relaxation in VASP, 128 runs (164 atoms): 1,748 to 6,874 s each on 16 vCPUs (AMD EPYC, Intel Xeon).", "HSE06 single point in VASP, 4 runs (164 atoms): 1,313 to 2,103 s each on 16 vCPUs (AMD EPYC, Intel Xeon)."]}